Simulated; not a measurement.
{"formula": "Cu2Te2Se5", "space_group": "C2/m", "property": "relaxed structure and formation energy", "method": {"name": "r²SCAN+rVV10", "program": "dft", "known_error": "On layered crystals in our tests, it missed measured formation enthalpies by 0.08 eV per atom and volumes by 1.9% on average. Its competing phases and elements may have used any of our builds. Put on one zero, their energies agreed within 0.13 meV per atom in nine of ten, but about one magnetic run in fifty ended in another state."}, "notes": ["A learned potential took the relaxation's first steps, and DFT finished it. No distortion of lower symmetry was looked for, except any that an order of spins or orbitals brings, so the crystal may be unstable against one.", "The values with spin–orbit coupling rest on a further run, with no atom moved. All the others leave it out.", "The hull is built from a list of measured and predicted phases of these elements, in the same method. Most of those were relaxed by a learned potential and then loosely by DFT, which in a few left the potential's cell as it was.", "In our tests the cohesive energies of 22 transition metals missed by 0.4 eV per atom on average, and a compound carries its elements' errors in proportion.", "The states at the Fermi level are averaged over about 0.1 eV.", "A label such as Se1 counts that element's sites, in the structure's order.", "The formation energy is relative to fcc Cu, trigonal Te and trigonal Se.", "Our list of phases has no other structure of this formula, so none was compared.", "r²SCAN+rVV10 puts Cu's and Ag's filled d levels too high, so such a compound's gap is typically 0.6 to 1.1 eV too narrow, and can close."], "structure": {"cell": {"a": 17.774, "b": 4.037, "c": 6.422, "beta": 99.38}, "sites": [["Cu", "4i", 0.1286, 0, 0.8849], ["Te", "4i", 0.4232, 0, 0.6913], ["Se", "2a", 0, 0, 0], ["Se", "4i", 0.1525, 0, 0.5424], ["Se", "4i", 0.324, 0, 0.9368]], "relaxed_in": "r²SCAN+rVV10", "before_relaxation": {"source": "a calculated one from the Alexandria database", "space_group": "C2/m", "cell": {"a": 18.838, "b": 4.118, "c": 6.501, "beta": 100.06}, "sites": [["Cu", "4i", 0.1224, 0, 0.8731], ["Te", "4i", 0.4198, 0, 0.7048], ["Se", "2a", 0, 0, 0], ["Se", "4i", 0.1491, 0, 0.5339], ["Se", "4i", 0.3298, 0, 0.9583]]}}, "values": {"formation_energy_eV_per_atom": -0.005, "energy_above_hull_meV_per_atom": 99, "cohesive_energy_eV_per_atom": 2.98, "band_gap_eV": 0.0, "states_at_fermi_level_per_eV_per_atom": 0.19, "unenhanced_sommerfeld_coefficient_mJ_per_K2_per_mol_of_atoms": 0.44, "density_g_per_cm3": 5.68, "volume_Å3_per_atom": 25.26, "magnetic_order": "none", "formation_energy_with_spin_orbit_eV_per_atom": -0.003, "band_gap_with_spin_orbit_eV": 0.0, "states_at_fermi_level_with_spin_orbit_per_eV_per_atom": 0.19, "dimensions_of_bonding": 2, "is_polar": false, "nearest_neighbours_Å": {"Cu–Se": 2.31, "Te–Se": 2.55}, "neighbours": {"Cu": "4 Se (1 at 2.31, 2 at 2.40 and 1 at 2.51 Å) [CuSe₄ tetrahedron, angles 97 to 127°]", "Te": "5 Se (1 at 2.55, 2 at 2.73 and 2 at 3.00 Å)", "Se1": "2 Cu at 2.51 Å (180° apart) and 4 Te at 3.00 Å", "Se2": "1 Cu at 2.31 Å and 2 Te at 2.73 Å", "Se3": "2 Cu at 2.40 Å and 1 Te at 2.55 Å"}, "lowest_mixture_of_other_formulas": [{"formula": "CuSe2", "space_group": "Pnnm", "share_of_atoms": 0.667, "formation_energy_eV_per_atom": -0.147, "structure_is_from": "the Materials Project"}, {"formula": "Te2Se", "space_group": "C2", "share_of_atoms": 0.333, "formation_energy_eV_per_atom": -0.019, "structure_is_from": "our own calculations"}], "energy_above_that_mixture_meV_per_atom": 99}, "notes_on_the_results": {"notes": ["Through its 4 Se, Cu shares edges with 2 Te, and corners with 3 Cu (Cu–Se–Cu 114 to 180°) and 4 Te. Through its 5 Se, Te shares edges with 2 Cu and 3 Te, and corners with 4 Cu and 2 Te (Te–Se–Te 180°).", "The strongest bonds, judged by their lengths, form layers, and the shortest contact between those is Cu–Se at 3.43 Å.", "No lower state came from starting with parallel spins.", "It has no gap, as the valence and conduction bands overlap, by at least 0.32 eV.", "With spin–orbit coupling it has no gap, as the valence and conduction bands overlap by at least 0.29 eV. Without it there is none, as they overlap by at least 0.32 eV. The two overlaps come from different k-points, so a change in them needn't all be the coupling's."]}, "run_times": {"relaxation_and_ground_state": ["The learned potential PET-MAD, first guess at the structure, which DFT may not use (9 atoms): 11 s on 4 vCPUs (AMD EPYC).", "r²SCAN+rVV10 single point, 2 runs (9 atoms): 17 s (36 k-points, spin-polarised) and 19 s (144 k-points, light settings) on 4 vCPUs (AMD EPYC).", "r²SCAN+rVV10 single point, 2 runs (9 atoms, 144 k-points, spin-polarised, light settings): 8 to 9 s each on 16 vCPUs (AMD EPYC).", "r²SCAN+rVV10 relaxation, 3 runs (9 atoms): from 23 s (200 k-points, 7 steps) to 27 s (100 k-points, 14 steps) on 16 vCPUs (AMD EPYC), summing to 76 s.", "r²SCAN+rVV10 single point with band energies, 3 runs (9 atoms, 200 k-points): from 8 s (bands at 28 k-points) to 22 s (bands at 282 k-points) on 16 vCPUs (AMD EPYC), summing to 38 s.", "r²SCAN+rVV10 single point with density of states (9 atoms, 100 k-points, 800-point k-mesh for the density of states): 14 s on 16 vCPUs (AMD EPYC).", "r²SCAN+rVV10+SOC single point with density of states (9 atoms, 100 k-points, 800-point k-mesh for the density of states): 41 s on 16 vCPUs (AMD EPYC).", "r²SCAN+rVV10+SOC single point with band energies (9 atoms, 100 k-points, bands at 10 k-points): 18 s on 16 vCPUs (AMD EPYC).", "Together these used 58 vCPU-minutes."]}}